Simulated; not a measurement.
{"material": "amorphous SiO₂/largely crystalline HfO₂ with an oxide layer of Tb, at 10.9×10¹⁴ cations/cm²", "family": "thinner and thicker dipole layers between amorphous silica and largely crystalline hafnia", "design": {"dopant": "Tb", "codopant": null, "share": 50, "cations": 12}, "added_cations_1e14_per_cm2": {"Tb": 10.88}, "method": "Learned potentials made this structure. NEP89 quenched the two films, and PET-MAD relaxed them, and then, with every mass set to 25 u, melted the middle of the stack at 5000 K, held it at 3200 K for 4.5 ps, cooled it to 1400 K in 9 ps and then to 100 K, and relaxed it. r²SCAN in our DFT code at 500 eV (PAW, Γ point, dipole correction) then relaxed it for up to 12 steps, towards 0.12 eV/Å. Atoms tagged 0 stayed where the potentials put them, and those tagged 2 moved as one body. The undoped stacks' and crystalline oxides' values were calculated beforehand in our DFT code, with the same PAW files. A threshold shift is the vacuum step of a blank, which is the same stack with a layer of HfO₂, less this stack's. The learned potential is poor for open 4f shells, so it melted Y in place of Tb, and only the DFT relaxation tells the two apart. There Tb is trivalent, with its 4f electrons held in the core, so their levels are left out of the gap. The blank's layer has as many cations as this one. What HSE06 adds to the blank is taken from a blank with eight. No cell was tested for whether bonds still join the silica to the hafnia.", "check_against_measurements": "At this dose the method failed its check. With La, Al and Y, mean shifts from the blank were 0.37 V off, where predicting no shift gives 0.29, though the three came out in the measured order. From the stack with no layer, which wasn't the check's zero, they were 0.20 V off. The measured values were interpolated or scaled from other doses, and the other elements and quantities are unchecked at this one. No measured shift was compared for Tb.", "limits": "There is no silicon channel, gate metal or fixed charge, and the layer was put at the interface by hand. The potentials have no explicit long-range electrostatics. PET-MAD's energies favour large dipoles more than r²SCAN's do, so it probably exaggerates differences between layers. The slab's free faces can set its gap. The melt's height is fixed by an assumed volume for each oxide, which the added thickness mostly repeats.", "note": "This is one small glass. Its step scatters from glass to glass by 0.6 to 1.2 V, depending on the layer, so only the mean of many is a prediction. A state's shares are as our DFT code divides it among the atoms, and another division would give other shares.", "caution": "Some of these results are doubtful; see the notes after them.", "zero_of_the_shifts": "The blank only adds HfO₂ to HfO₂, which should shift nothing, yet its vacuum step lies 0.41 ± 0.05 V from that of the stack with no layer, for an unknown cause. So the zero of these shifts is unsure by about that much, and those from the blank were mostly more negative than the measured ones.", "threshold_shift_of_all_cells_V": {"mean": -0.633, "standard_error": 0.089, "cells": 128, "mean_from_the_stack_with_no_layer": -0.223}, "r2SCAN": {"vacuum_step_hafnia_less_silica_eV": -1.365, "slab_gap_eV": 4.272, "highest_filled_state_shares": {"O": 0.95, "Si": 0.04, "Hf": 0.0, "Tb": 0.01}, "lowest_empty_state_shares": {"O": 0.61, "Si": 0.07, "Hf": 0.12, "Tb": 0.2}, "threshold_shift_V": -0.494, "largest_force_left_eV_per_angstrom": 0.116, "dopants": {"Tb": {"effective_coordination_number": 5.23, "oxygen_bond_angstrom": 2.27, "share_of_its_oxygens_on_Si": 0.37, "share_of_its_oxygens_on_Hf": 0.47}}, "Si_O_Si_bridges": 43, "oxygens_on_one_Si": 10, "O_O_bonds": 0}, "structure_from_the_learned_potentials": {"cell_angstrom": [10.5, 10.5, 31.0], "elements": "O Si O O O O Si O O O Si O O Si O O Si Si Si O O Si O O O Si Si O Si O O O Si O O Si Si O O Si O Si O Si O O O O Si Si O O Si O O Si O O Si O O O O O O O Si O O O Si O O O Hf O O O O O Hf O O Hf O O Hf O O O Hf O O O Hf O O O Hf O Hf O O O O O O O O O O O Hf O O Hf Hf Hf O O Hf O O Hf Hf Hf Hf Hf Hf Hf O O O Hf Hf Hf O O O O O O Hf O O O Tb Tb Tb O O Tb O O O Tb Tb O O O Tb Tb O O O Tb Tb O O O Tb Tb O O", "tags": "010010001011001101110100101100110100100110001000000100100001011101101111112212221112112212212112212111222112122222112122222121222111111121111212111111111111111111111111111111", "positions_angstrom": [[7.891, 5.193, 6.586], [9.212, 1.927, 10.746], [6.822, 0.282, 8.316], [1.609, 0.13, 8.267], [2.042, 1.18, 10.452], [0.536, 1.276, 6.145], [8.693, 3.921, 7.25], [8.406, 7.182, 8.288], [5.167, 6.725, 9.967], [0.491, 7.145, 8.18], [8.809, 4.867, 10.312], [7.752, 1.76, 10.132], [2.058, 3.404, 5.636], [9.74, 7.282, 9.226], [9.918, 6.06, 10.299], [7.06, 8.558, 9.947], [4.563, 2.6, 8.525], [3.016, 5.953, 12.023], [1.525, 4.008, 13.354], [7.465, 5.746, 10.665], [5.439, 8.671, 8.019], [9.925, 9.468, 11.59], [3.94, 5.146, 5.498], [1.858, 6.798, 5.907], [2.918, 8.237, 9.719], [4.308, 0.776, 6.196], [4.272, 4.283, 14.33], [0.865, 9.387, 12.321], [6.03, 9.64, 9.17], [7.02, 7.79, 6.113], [6.434, 7.639, 12.183], [3.858, 1.262, 12.273], [7.302, 1.797, 8.582], [9.842, 8.676, 10.152], [4.41, 7.724, 5.752], [0.564, 7.515, 6.584], [7.406, 8.363, 13.259], [9.622, 7.086, 5.956], [4.414, 2.258, 5.448], [3.073, 2.196, 11.252], [9.482, 0.589, 11.658], [1.221, 1.483, 9.069], [6.127, 2.892, 8.623], [3.434, 6.524, 6.234], [5.216, 3.015, 14.501], [3.928, 3.719, 7.57], [5.436, 10.142, 5.839], [4.317, 1.161, 7.788], [8.194, 6.815, 6.707], [3.628, 3.622, 5.981], [8.135, 2.38, 7.298], [2.689, 3.785, 14.551], [0.884, 2.815, 6.566], [3.536, 6.479, 7.843], [10.199, 1.715, 9.49], [1.424, 10.497, 6.645], [8.848, 4.271, 8.811], [2.868, 0.084, 5.908], [5.616, 8.594, 6.403], [9.224, 3.531, 11.235], [0.703, 9.109, 6.326], [8.941, 8.717, 12.721], [2.06, 3.205, 12.027], [5.001, 10.133, 10.286], [10.112, 3.799, 6.477], [3.943, 2.788, 10.025], [3.618, 6.846, 9.417], [1.507, 2.741, 8.082], [4.18, 5.088, 12.875], [6.831, 9.751, 13.907], [6.56, 7.15, 10.621], [2.933, 5.703, 10.437], [7.164, 6.799, 17.135], [6.6, 5.924, 21.915], [10.147, 0.641, 24.023], [8.399, 10.024, 23.736], [4.77, 1.056, 19.571], [6.647, 9.702, 25.548], [8.398, 7.301, 23.544], [8.395, 2.051, 23.537], [9.979, 4.306, 19.023], [3.218, 5.722, 17.952], [1.446, 3.81, 19.596], [4.896, 8.555, 25.125], [8.169, 3.264, 19.412], [10.159, 3.324, 17.389], [1.396, 8.557, 25.129], [1.396, 4.778, 23.739], [4.773, 7.972, 16.471], [4.896, 10.025, 23.734], [8.396, 3.302, 25.123], [4.672, 3.631, 19.688], [8.397, 4.776, 23.736], [10.204, 6.036, 21.976], [8.399, 6.899, 21.509], [3.148, 2.01, 25.492], [3.151, 7.261, 25.501], [6.598, 3.33, 21.395], [6.646, 5.89, 24.028], [3.192, 0.944, 21.824], [10.378, 10.17, 20.161], [1.062, 0.427, 15.513], [4.894, 4.777, 23.737], [6.643, 7.262, 25.496], [6.646, 2.01, 25.49], [3.192, 6.353, 21.672], [10.228, 0.896, 21.928], [4.893, 7.302, 23.541], [2.817, 9.322, 18.264], [4.894, 2.051, 23.536], [10.143, 2.009, 25.495], [1.396, 10.026, 23.736], [3.146, 0.641, 24.022], [1.393, 7.304, 23.546], [8.343, 5.837, 19.774], [8.374, 2.147, 21.299], [8.398, 8.554, 25.127], [3.021, 4.981, 19.916], [3.145, 9.703, 25.549], [1.393, 2.053, 23.539], [4.895, 3.302, 25.122], [10.148, 9.701, 25.552], [10.144, 7.259, 25.505], [1.184, 7.349, 21.444], [10.146, 5.892, 24.03], [1.328, 2.422, 21.343], [1.395, 3.304, 25.125], [6.648, 0.639, 24.021], [3.145, 5.892, 24.029], [5.123, 6.115, 17.339], [4.529, 9.038, 20.676], [3.059, 3.534, 21.586], [6.559, 0.879, 21.864], [6.632, 4.54, 19.76], [5.117, 7.287, 21.33], [4.767, 2.315, 21.377], [6.646, 4.45, 25.55], [10.03, 3.346, 21.125], [9.732, 8.304, 20.881], [9.464, 8.115, 16.008], [6.999, 8.198, 20.848], [10.146, 4.449, 25.552], [3.09, 10.278, 19.994], [3.144, 4.45, 25.552], [0.027, 9.043, 18.501], [8.567, 0.583, 20.017], [3.751, 7.555, 14.535], [6.658, 9.0, 16.167], [0.307, 9.17, 14.618], [10.058, 6.047, 17.732], [0.23, 3.579, 14.159], [4.958, 2.334, 17.573], [3.313, 7.502, 12.385], [3.009, 1.937, 16.96], [4.58, 5.482, 15.407], [8.744, 6.141, 15.834], [3.141, 9.536, 11.336], [5.227, 6.244, 19.577], [1.648, 9.205, 20.97], [7.308, 9.425, 18.124], [6.518, 10.127, 20.013], [3.106, 10.266, 16.31], [1.637, 5.569, 12.864], [6.084, 4.328, 17.71], [7.431, 7.317, 14.487], [5.256, 0.843, 13.927], [8.72, 7.814, 18.477], [1.933, 8.074, 15.607], [3.838, 9.712, 14.209], [1.474, 6.455, 19.745], [1.491, 7.479, 17.756], [1.098, 2.552, 16.028], [5.364, 0.527, 16.228], [1.381, 1.048, 19.814]]}, "structure_after_r2SCAN": {"cell_angstrom": [10.5, 10.5, 31.0], "elements": "O Si O O O O Si O O O Si O O Si O O Si Si Si O O Si O O O Si Si O Si O O O Si O O Si Si O O Si O Si O Si O O O O Si Si O O Si O O Si O O Si O O O O O O O Si O O O Si O O O Hf O O O O O Hf O O Hf O O Hf O O O Hf O O O Hf O O O Hf O Hf O O O O O O O O O O O Hf O O Hf Hf Hf O O Hf O O Hf Hf Hf Hf Hf Hf Hf O O O Hf Hf Hf O O O O O O Hf O O O Tb Tb Tb O O Tb O O O Tb Tb O O O Tb Tb O O O Tb Tb O O O Tb Tb O O", "tags": "010010001011001101110100101100110100100110001000000100100001011101101111112212221112112212212112212111222112122222112122222121222111111121111212111111111111111111111111111111", "positions_angstrom": [[7.891, 5.193, 6.586], [9.225, 1.922, 10.727], [6.822, 0.282, 8.316], [1.609, 0.13, 8.267], [2.04, 1.238, 10.45], [0.536, 1.276, 6.145], [8.693, 3.921, 7.25], [8.406, 7.182, 8.288], [5.124, 6.625, 9.94], [0.491, 7.145, 8.18], [8.811, 4.859, 10.308], [7.753, 1.785, 10.131], [2.058, 3.404, 5.636], [9.74, 7.282, 9.226], [9.886, 6.087, 10.326], [7.017, 8.503, 9.949], [4.563, 2.6, 8.525], [2.872, 6.061, 11.987], [1.582, 4.06, 13.361], [7.439, 5.696, 10.646], [5.439, 8.671, 8.019], [9.989, 9.473, 11.419], [3.94, 5.146, 5.498], [1.858, 6.798, 5.907], [3.042, 8.335, 9.702], [4.308, 0.776, 6.196], [4.441, 4.285, 14.112], [0.948, 9.447, 12.09], [6.03, 9.64, 9.17], [7.02, 7.79, 6.113], [6.367, 7.547, 12.153], [3.866, 1.349, 12.248], [7.302, 1.797, 8.582], [9.89, 8.765, 9.947], [4.41, 7.724, 5.752], [0.564, 7.515, 6.584], [7.624, 8.217, 13.01], [9.622, 7.086, 5.956], [4.414, 2.258, 5.448], [3.067, 2.262, 11.236], [9.458, 0.561, 11.616], [1.221, 1.483, 9.069], [6.127, 2.892, 8.623], [3.434, 6.524, 6.234], [5.399, 3.024, 14.076], [3.928, 3.719, 7.57], [5.436, 10.142, 5.839], [4.317, 1.161, 7.788], [8.194, 6.815, 6.707], [3.628, 3.622, 5.981], [8.135, 2.38, 7.298], [2.861, 3.833, 14.439], [0.884, 2.815, 6.566], [3.536, 6.479, 7.843], [10.189, 1.701, 9.462], [1.424, 10.497, 6.645], [8.848, 4.271, 8.811], [2.868, 0.084, 5.908], [5.616, 8.594, 6.403], [9.232, 3.525, 11.236], [0.703, 9.109, 6.326], [9.066, 8.461, 12.324], [2.053, 3.277, 12.004], [5.108, 10.229, 10.322], [10.112, 3.799, 6.477], [3.935, 2.846, 10.007], [3.586, 6.887, 9.4], [1.507, 2.741, 8.082], [4.158, 5.273, 12.768], [7.168, 9.638, 13.619], [6.51, 7.075, 10.564], [2.793, 5.807, 10.405], [7.768, 6.662, 16.775], [7.214, 5.79, 21.489], [10.752, 0.533, 23.625], [9.005, 9.917, 23.338], [5.367, 0.971, 19.184], [7.253, 9.595, 25.15], [9.004, 7.194, 23.146], [9.0, 1.944, 23.138], [10.62, 4.229, 18.742], [3.854, 5.671, 17.715], [2.092, 3.623, 19.246], [5.502, 8.448, 24.727], [8.775, 3.234, 19.114], [10.73, 3.012, 17.302], [2.001, 8.449, 24.731], [2.001, 4.671, 23.34], [5.406, 7.927, 16.102], [5.502, 9.918, 23.335], [9.001, 3.195, 24.724], [5.27, 3.573, 19.355], [9.002, 4.669, 23.338], [10.776, 5.974, 21.599], [8.987, 6.846, 21.109], [3.753, 1.902, 25.094], [3.756, 7.154, 25.103], [7.185, 3.225, 21.037], [7.252, 5.782, 23.629], [3.786, 0.827, 21.432], [10.973, 10.068, 19.692], [1.63, 0.199, 15.218], [5.5, 4.67, 23.339], [7.249, 7.154, 25.098], [7.251, 1.903, 25.092], [3.764, 6.263, 21.255], [10.846, 0.77, 21.516], [5.498, 7.195, 23.143], [3.492, 9.146, 17.918], [5.5, 1.944, 23.138], [10.748, 1.901, 25.097], [2.001, 9.919, 23.338], [3.751, 0.533, 23.623], [1.998, 7.197, 23.148], [8.961, 5.791, 19.378], [8.982, 2.056, 20.909], [9.003, 8.447, 24.729], [3.59, 4.838, 19.605], [3.75, 9.595, 25.151], [1.998, 1.946, 23.141], [5.5, 3.195, 24.724], [10.754, 9.594, 25.154], [10.749, 7.152, 25.106], [1.771, 7.233, 21.039], [10.751, 5.785, 23.632], [1.941, 2.269, 20.961], [2.0, 3.197, 24.726], [7.254, 0.532, 23.623], [3.75, 5.785, 23.631], [5.758, 6.054, 17.014], [5.112, 8.934, 20.297], [3.665, 3.414, 21.26], [7.178, 0.791, 21.482], [7.232, 4.483, 19.436], [5.729, 7.212, 20.963], [5.376, 2.216, 21.004], [7.251, 4.343, 25.152], [10.66, 3.251, 20.784], [10.306, 8.202, 20.378], [9.942, 7.949, 15.559], [7.543, 8.209, 20.764], [10.751, 4.342, 25.154], [3.691, 10.167, 19.607], [3.75, 4.343, 25.154], [0.717, 8.96, 18.036], [9.176, 0.526, 19.603], [4.619, 7.464, 14.044], [7.313, 8.927, 15.859], [1.001, 8.878, 14.325], [10.68, 5.843, 17.224], [0.34, 3.655, 14.253], [5.513, 2.236, 17.22], [3.125, 7.594, 12.389], [3.553, 1.775, 16.634], [4.984, 5.404, 15.161], [9.282, 5.912, 15.397], [3.229, 9.649, 11.378], [5.934, 6.239, 19.185], [2.228, 9.079, 20.544], [7.992, 9.256, 17.828], [7.125, 10.018, 19.652], [3.723, 10.076, 15.947], [1.542, 5.607, 12.846], [6.657, 4.247, 17.355], [7.73, 7.15, 14.202], [5.647, 0.83, 13.531], [9.459, 7.642, 18.008], [2.686, 7.917, 15.297], [4.278, 9.665, 13.726], [1.902, 6.207, 19.386], [2.236, 7.295, 17.386], [1.57, 2.291, 15.856], [5.912, 0.471, 15.81], [1.996, 0.922, 19.396]]}, "notes_on_the_results": {"known_limit": "Where our DFT code holds a lanthanide's 4f shell in the core, it uses pslibrary's PAW files with an added f projector. That projector was set by agreement with VASP, so a repeat in VASP isn't wholly independent. "}, "run_times": ["melt and quench of 2 cells with the learned potential PET-MAD, 64 runs (174 atoms): 2,714 to 5,619 s each on 4 vCPUs (AMD EPYC, Intel Xeon).", "r²SCAN relaxation in our DFT code, 128 runs (174 atoms): 144 to 793 s each on 16 vCPUs (AMD EPYC, Intel Xeon).", "HSE06 single point in our DFT code, 4 runs (174 atoms): 538 to 1,112 s each on 16 vCPUs (AMD EPYC, Intel Xeon)."]}